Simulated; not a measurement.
{"formula": "YSe3", "space_group": "Cmcm", "property": "one free layer's structure and bands, and the energy to peel it off the crystal", "method": {"name": "r²SCAN+rVV10", "program": "dft", "known_error": "In our tests its exfoliation energies lay within the wide scatter of measurements for three crystals and 35% under the one measurement for a fourth, and of gapless layers only graphene has been compared, whose work function it put 0.3 eV too low."}, "notes": ["The layer's values leave out spin–orbit coupling.", "The shortest contact between the crystal's layers is Se–Se.", "The layer was relaxed with about 14 Å of vacuum between its images, keeping its symmetry, and wasn't tested for distortions or unstable vibrations. Its cell is converged to about 0.3% by its stress, with any steps made between relaxations in fixed cells.", "The space group and the ground state are the bulk crystal's, as are the sizes of the errors in the later notes, though their warnings about the method hold for the layer too."], "values": {"exfoliation_energy_meV_per_Å2": 23.2, "exfoliation_energy_meV_per_atom": 44, "layer_band_gap_eV": 0.0, "layer_states_at_fermi_level_per_eV_per_atom": 0.16, "layer_work_function_eV": 5.61, "layer_magnetic_order": "none", "layer_thickness_between_outermost_nuclei_Å": 8.63, "layer_strain_when_freed_percent": {"least": -0.1, "greatest": 0.1}, "layer_spacing_in_the_crystal_Å": 12.16, "shortest_contact_between_layers_Å": 4.03}, "structure": {"free_layer": {"layer_group_in_its_standard_setting": "p4/nmm", "cell": {"a": 3.895, "b": 3.895, "gamma": 90.0}, "columns": ["element", "x", "y", "height_Å"], "atoms": [["Y", 0.5, 0.5, -1.941], ["Y", 0.0, 0.0, 1.941], ["Se", 0.0, 0.5, -4.314], ["Se", 0.5, 0.0, -4.314], ["Se", 0.0, 0.0, -1.084], ["Se", 0.5, 0.5, 1.084], ["Se", 0.0, 0.5, 4.314], ["Se", 0.5, 0.0, 4.314]], "relaxed_in": "r²SCAN+rVV10"}, "bulk_crystal": {"cell": {"a": 3.893, "b": 24.321, "c": 3.898}, "sites": [["Y", "4c", 0, 0.1702, 0.25], ["Se", "4c", 0, 0.2945, 0.25], ["Se", "4c", 0, 0.5726, 0.25], ["Se", "4c", 0, 0.9276, 0.25]], "relaxed_in": "r²SCAN+rVV10", "starting_structure": "a calculated one from the Open Quantum Materials Database"}}, "ground_state": {"method": "r²SCAN+rVV10", "program": "dft", "energy_above_hull_meV_per_atom": 17, "magnetic_order": "none"}, "run_times": {"this_property": ["r²SCAN+rVV10 single point, 5 runs (8 atoms): from 12 s (196 k-points, spin-polarised, cell with vacuum) to 31 s (1,176 k-points) on 16 vCPUs (AMD EPYC), summing to 97 s.", "r²SCAN+rVV10 single point, 2 runs (8 atoms, 196 k-points, cell with vacuum): 16 to 25 s each on 4 vCPUs (AMD EPYC).", "r²SCAN+rVV10 relaxation in a fixed cell, 2 runs (8 atoms, 196 k-points, cell with vacuum): 9 s (3 steps) and 13 s (5 steps) on 16 vCPUs (AMD EPYC).", "r²SCAN+rVV10 single point with band energies (8 atoms, 196 k-points, bands at 77 k-points, cell with vacuum): 10 s on 16 vCPUs (AMD EPYC).", "Together these used 37 vCPU-minutes."]}}